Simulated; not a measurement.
{"formula": "BaO", "space_group": "P6_3/mmc", "property": "core-level binding energy in X-ray photoemission", "of": {"line": "O 1s"}, "method": {"name": "HSE06 without the valence electrons' spin–orbit coupling, with a core electron taken out of one atom in a supercell of 48 atoms, and the valence electrons relaxed (ΔSCF)", "program": "dft", "known_error": "In our tests without moments, this calculation in HSE06 missed 25 measured lines of B to Ti by 0.45 eV on average, mostly on the low side."}, "notes": ["The hole leaves the supercell charged. The DFT code adds 0.50 eV for its periodic images, with the electrons' permittivity of 4.1 to 4.3 that it gives in r²SCAN.", "Counted from the valence band's top, an energy tells as much of that top as of the atom's charge, and a spectrum that is counted from the Fermi level would lie higher.", "The energies are the calculation's own, with no measured line to set their scale. In the supercell, the DFT code's search for a lower state of the electrons was off. Satellites, vibrations and surfaces are left out.", "The remaining notes are on the crystal's structure and ground state.", "A real form can lie above another if it is made at high pressure or temperature. DFT can also misrank two forms, as r²SCAN puts rutile above anatase, and hcp Co above bcc.", "The gap in r²SCAN is typically 20 to 30% too narrow, by our tests."], "structure": {"cell": {"a": 3.787, "c": 6.617}, "sites": [["Ba", "2c", "1/3", "2/3", 0.25], ["O", "2a", 0, 0, 0]], "relaxed_in": "r²SCAN", "starting_structure": "a calculated one from the Materials Project"}, "values": {"binding_energy_from_the_valence_band_top_eV": 525.7, "counted_from": "the valence band's top"}, "ground_state": {"method": "r²SCAN", "program": "dft", "energy_above_hull_meV_per_atom": 15, "magnetic_order": "none"}, "notes_on_the_results": {"notes": ["The same calculation in plain r²SCAN gives 527.08 eV. Part of that difference is the core's own, and alike in all of the element's crystals.", "The remaining notes are on the crystal's structure and ground state.", "The crystal lies 15 meV per atom above another structure of this formula, a measured one (COD 9008599) in space group Fm-3m."]}, "run_times": {"this_property": ["HSE06 single point (4 atoms, 144 k-points): 7 s on 16 vCPUs (AMD EPYC).", "r²SCAN DFPT permittivity and Born charges with their ground state (4 atoms, 320 k-points): 16 s on 4 vCPUs (AMD EPYC).", "pydefect, image-charge correction: 2 s on 4 vCPUs (AMD EPYC).", "HSE06 ΔSCF core-level binding energy from a ground state and a spin-polarised core-hole run (48 atoms, 9 k-points): 21 min on 32 vCPUs (AMD EPYC).", "r²SCAN single point (4 atoms, 108 k-points): 3 s on 4 vCPUs (AMD EPYC).", "r²SCAN ΔSCF core-level binding energy from a ground state and a spin-polarised core-hole run (48 atoms, 9 k-points): 30 s on 16 vCPUs (AMD EPYC).", "Together these used 12 vCPU-hours."]}}